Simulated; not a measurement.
{"formula": "Bi2Si2O7", "space_group": "C2/m", "property": "point defect", "of": {"defect": "C on O's site", "site": ["O", "2c", 0, 0, 0.5]}, "method": {"name": "r²SCAN supercell at one k-point, searched from several starting structures in PBEsol, corrected for its size, and set against HSE06's band edges", "program": "VASP 6.6.1, with our DFT code for the band edges and the permittivity, and pydefect 0.10.1 for the correction", "known_error": "Twenty-four acceptors' levels were 0.26 eV from measured ones on average, and mostly too deep; formation energies were 0.5 eV off for Schottky and Frenkel pairs, nearly all in halides, and a like calculation of neutral oxygen vacancies was 0.8 eV off."}, "notes": ["The band edges are HSE06's, by our DFT code, 3.5 eV apart. Aligned by the mean electrostatic potential, HSE06's valence-band top lies 0.52 eV below r²SCAN's, and its conduction-band bottom 0.23 eV above r²SCAN's, whose gap is 2.73 eV with the supercell's settings. These values leave out spin–orbit coupling, which narrows the ground state's gap by 0.46 eV. Unless it is said below, a deep level stays put while those edges move, so its depth changes by that edge's shift.", "Each charge's spin was chosen at a k-point that splits degenerate levels, and in PBEsol unless another came close there, so a higher one may be the true one. Only the nearest neighbours are listed, so longer bonds may be left out.", "The remaining notes are on the crystal's structure and ground state.", "With spin–orbit coupling a gap in r²SCAN is usually too narrow, so it needn't be nearer the real one than the gap without."], "caution": "Some of these results are doubtful; see the notes after them.", "values": {"stable_charges": null, "transition_levels": null, "formation_energy_with_fermi_level_at_valence_band_top_eV": null, "formation_energy_with_fermi_level_in_mid_gap_eV": null}, "structure": {"cell": {"a": 7.093, "b": 9.271, "c": 4.714, "beta": 99.98}, "sites": [["Bi", "4g", 0, 0.306, 0], ["Si", "4i", 0.2185, 0, 0.4285], ["O", "2c", 0, 0, 0.5], ["O", "4i", 0.3692, 0, 0.7355], ["O", "8j", 0.2503, 0.1455, 0.251]], "relaxed_in": "r²SCAN", "starting_structure": "a calculated one, made by putting other elements into a structure from the Materials Project or the Crystallography Open Database and relaxing it with the learned potential PET-OMat"}, "ground_state": {"method": "r²SCAN", "program": "our DFT code", "energy_above_hull_meV_per_atom": 53, "magnetic_order": "none"}, "notes_on_the_results": {"notes": ["Charges from +2 to −2 were calculated, in a supercell of 88 atoms whose images lie 10.8 Å apart. There, at one mean-value k-point, away from Γ, VASP relaxed 20 defect structures with PBEsol, and then, with r²SCAN, the best at each charge that the defect held. A relaxation stops, often at its first step in the second functional, once it is predicted to gain under 4 meV more in the first or 8 meV in the second, and that gain is counted. One that runs out of steps may have up to 50 meV left. The size correction (after Kumagai and Oba) uses a static permittivity of 11 to 26 by axis. Of three sites it is on the one that is lowest at a charge of −2, by 0.42 and 0.69 eV in PBEsol. Its other charges were started only there, and on another site its levels may differ.", "The defect's levels aren't settled, since at a charge of +2 the whole cell rearranged. Started from the same rearrangement, the perfect supercell gains nothing that matters in PBEsol, so the rearrangement is the defect's own, and reaches too far for this cell.", "The study goes on without counting those runs of the defect, so none of the numbers below is settled. As the Fermi level rises through the gap, the defect's charge goes from 0 to −1, then −2. (0/−1) lies 1.45 eV above the valence-band top and 2.03 eV below the conduction-band bottom. (−1/−2) lies 1.56 eV above the valence-band top and 1.92 eV below the conduction-band bottom.", "At a charge of −2, it has 2 Si at 1.83 Å and 2 Bi at 2.43 Å, where O had 2 Si at 1.64 Å, and lies 1.1 Å off the site. At a charge of −1, with one unpaired electron and 67% of the atoms' spin on one C, it has 2 Si at 1.83 Å and 1 Bi at 2.47 Å, where O had 2 Si at 1.64 Å, and lies 0.9 Å off the site. At a charge of 0, with two unpaired electrons and 73% of the atoms' spin on one C, it has 2 Si at 1.82 Å, where O had 2 Si at 1.64 Å.", "Formation energy, not settled: 4.89 eV with the Fermi level in mid-gap (5.37 eV at the valence-band top and 1.41 eV at the conduction-band bottom), under the conditions of growth that favour the defect most, with chemical potentials, counted from the elements at 0 K, of 0.00 eV for C and −2.37 eV for O, in equilibrium with elemental Bi, elemental C, solid SiO₂ from the Materials Project and solid Bi₄Si₃O₁₂ from the Materials Project. These energies put the crystal 53 meV per atom above its competing phases of other formulas, so it is taken as level with them, which narrows the chemical potentials' range or fixes them.", "At a charge of −1 the defect can capture an electron from the conduction-band bottom, which frees 1.92 eV. Its luminescence isn't settled, since its levels aren't, so these numbers are only for information. The atoms then move, by 8.8 amu^½ Å in mass-weighted distance, and give 1.41 eV to phonons, so the emission peaks at 0.51 eV. Of that relaxation, 0.44 eV is the correction for the cell's size, mostly for the ions' polarisation beyond it. The motion and its forces are only those within the cell. By the forces that set off that motion, the phonons' mean energy is 49 meV, and so the Huang–Rhys factor is 29. That makes the band 0.62 eV wide at half its height in the cold, and 0.72 eV at 300 K. The two states' parabolas cross 0.05 eV up, which is the classical barrier to capture without light. Any error in HSE06's gap passes into these energies.", "At a charge of +2 and 0 at least one starting structure didn't settle, or rearranged the whole cell, and is left out.", "These further numbers aren't settled. Another state at a charge of +2 isn't counted, since the whole cell rearranged. If it is counted, then by r²SCAN's own states, at +2, 0, −1 and −2, (+2/−2) lies 1.64 eV below the conduction-band bottom. The formation energy in mid-gap is then 4.50 eV, under the conditions of growth that favour the defect most.", "The remaining notes are on the crystal's structure and ground state.", "Without spin–orbit coupling, a wide gap in r²SCAN of an oxide of Bi is typically within about 10% of the measured edge of absorption."]}, "run_times": {"this_property": ["Our DFT code, r²SCAN single point (11 atoms, 75 k-points): 6 s on 4 vCPUs (Intel Xeon 6975P-C).", "Our DFT code, HSE06 single point with band energies (11 atoms, 75 k-points, bands at 2 k-points): 27 s on 16 vCPUs (AMD EPYC).", "Our DFT code, r²SCAN single point with band energies (11 atoms, 128 k-points, bands at 4 k-points): 7 s on 4 vCPUs (Intel Xeon 6975P-C).", "Our DFT code, r²SCAN DFPT Γ-point phonons, permittivity and Born charges with their ground state (11 atoms, 96 k-points, further k-points of its own for the field's response): 25 s on 16 vCPUs (AMD EPYC).", "pydefect, finite-size charge corrections, 21 runs: 2 to 4 s each on 4 vCPUs, summing to 53 s.", "Its runs, timed or not, include those on the perfect crystal, and any on an element, but not those behind its hull of competing phases."]}}